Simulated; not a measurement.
{"subject": "2H-MoS₂ with Ti on 4.17% of the Mo sites (7.7×10²⁰ cm⁻³)", "series": ["Dopants on 4.17% of the Mo sites of 2H-MoS₂ (7.7×10²⁰ cm⁻³)", "Ti on Mo in 2H-MoS₂"], "host": {"name": "2H-MoS₂", "space_group": "P6_3/mmc", "conventional_vectors_ang": {"a": [3.173, 0.0, 0.0], "b": [-1.587, 2.748, 0.0], "c": [0.0, 0.0, 12.436]}, "about": "Its lattice was relaxed beforehand in our DFT code, with r²SCAN+rVV10. It's the bulk layered crystal, and not a monolayer. Where the cell has several layers, only one holds a dopant.", "conduction_edge_at": "0.53 of the way from Γ to K", "valence_edge_at": "Γ"}, "cell": {"about": "One neutral dopant in a periodic cell with the undoped lattice, so the dopants form an ordered array, all of them substitutional, with no pairs, clusters or compensating defects. It doesn't show whether so much can be dissolved, or how much of it would be active in a real sample. In particular, one neutral dopant can't form a negative DX centre by taking another's electron.", "formula": "Mo23S48Ti", "nearest_dopants_apart_ang": 11.0, "vectors_ang": [[0.0, 10.992, 0.0], [-9.52, 5.496, 0.0], [0.0, 0.0, 12.436]]}, "structure": {"method": "r²SCAN+rVV10 in VASP 6.6.1 (our patched build), on a k-mesh of 3×3×3, through Γ, with our own optimiser. PBEsol first relaxed 6 starts with no symmetry in a cell of 72 atoms: the dopant on its site, with its neighbours moved out or in, with a bond broken in either of two ways, and shaken. r²SCAN+rVV10 then relaxed the lowest few there, each with the symmetry that it nearly had, and the best once more with no symmetry and a bond stretched. A form with less symmetry is taken only if it's lower by about 0.03 eV. In r²SCAN+rVV10, a dopant whose valence differs from the replaced atom's began with a moment, and unless one is given lost it, or was lower without it. A hybrid's own relaxation, which wasn't run, might trap a carrier that this leaves free.", "site": "Mo site, beside 6 S", "point_group": "-6m2", "keeps_the_site's_symmetry": true, "dopant's_move_ang": 0.0, "bonds_ang": ["S 2.411", "S 2.411", "S 2.411", "S 2.411", "S 2.411", "S 2.411"], "the_replaced_atom's_bonds_ang": ["S 2.405", "S 2.405", "S 2.405", "S 2.405", "S 2.405", "S 2.405"], "atoms_near_the_dopant_ang": ["Ti 0.000 0.000 0.000", "S 0.000 1.859 1.535", "S 0.000 1.859 -1.535", "S -1.610 -0.930 1.535", "S -1.610 -0.930 -1.535", "S 1.610 -0.930 1.535", "S 1.610 -0.930 -1.535", "Mo -1.584 2.781 0.000", "Mo 3.201 -0.019 0.000", "Mo 1.584 2.781 0.000", "Mo -1.616 -2.763 0.000", "Mo -3.201 -0.019 0.000", "Mo 1.616 -2.763 0.000", "S 3.153 1.821 1.551", "S 3.153 1.821 -1.551", "S 0.000 -3.641 1.551", "S 0.000 -3.641 -1.551", "S -3.153 1.821 1.551", "S -3.153 1.821 -1.551"]}, "lattice_strain": {"method": "r²SCAN+rVV10 in VASP 6.6.1 (our patched build): the doped cell's stress, less the undoped cell's and corrected for the plane waves' cutoff and the forces left on its atoms, over the host's stiffness. This is the strain that would free the cell, to first order, averaged over the dopant's orientations. It includes the free carriers' own effect. The bands below are at the undoped lattice, and the gap's further change is the undoped host's under this strain, in r²SCAN+rVV10.", "known_error": "Against measured lattices, for 17 dopants in Si, Ge, diamond, GaAs, GaSb and two oxides, the median error in the strain over the dopants' density was 0.25 Å³, or 9%, with every sign right, which passed our check. In those oxides, Nb's in SrTiO₃ was 1% too large, and Sn's in In₂O₃ 37% too small. It has no layered host.", "mean_linear_strain_percent": -0.077, "by_axis_percent": {"across c": 0.403, "along c": -1.038}, "linear_strain_over_the_dopants'_density_ang3": -1.01, "gap's_further_change_eV": -0.063}, "bands": {"method": "Each method is a self-consistent run in VASP 6.6.1 (our patched build) on the structure above, with a Gaussian smearing of 0.08 eV and no spin–orbit coupling. Our own script unfolds its orbitals by projecting them on the host's Bloch states. A doped cell's band edge is where most of the weight of the host's edge state has gone, so the dopant's own states may lie in the gap beyond it. Where the dopant splits degenerate states, an edge or valley is the mean of those that fold onto one k-point of the cell. Changes are from the same cell with no dopant, and an edge's own shift is against the mean potential at the cores of the host's atoms beyond the dopant's neighbours. A share on an atom is that of the weight within all the atoms' spheres. Carriers count as free where over half of their orbital (or 35%, if that gives a whole number of them) lies on the host's few states nearest the edge, or nearly all on its nearest dozen, and the edge itself holds some. Two filled orbitals that share one such state evenly count as one. The plane waves reach 330 eV, with the PAW files Mo_sv, S_GW and Ti_sv. Levels are from the doped cell's valence edge, and their ranges are over the k-points that were run. The dopant's own are the states with over a quarter of their weight on it, within the energies that were looked at. For these levels, an edge that isn't well defined is taken as the undoped cell's, aligned by the potential at the cores, or, in a cell with no free carriers or partly filled band, as its lowest empty level, if that is higher.", "known_error": "Which of a dopant's carriers are bound, and its own levels, weren't checked against measurements, and one dopant in a cell can't be a mixture of charge states. Mo on 6.25% of In₂O₃'s In sites has no free electrons here in HSE06, though measured Mo-doped films have 2 to 5×10²⁰ cm⁻³. In our tests on F in ZnO and Al in Si, a cutoff of 620 eV with finer grids moved the meta-GGAs' change of gap, Fermi level and mass by at most 1%. For Al in 54 atoms of Si, a finer k-mesh moved HSE06's by 3%, 1% and under 1%. The array's shape matters. For 147 dopants in two shapes of cell, scaled to one concentration, r²SCAN's change of gap differed by a median of 0.012 eV (28% of it), and for one in ten by over 0.04 eV, or more than its own size.", "HSE06, a screened hybrid": {"k_mesh": "2×2×2, shifted off Γ", "spin": "It was run without spin.", "outcome": "It gives no free carriers.", "undoped_gap_eV": 1.489, "conduction_edge": {"shift_eV": 0.058, "weight_kept_percent": 96, "on_the_dopant_percent": 0.5, "split_between": [{"shift_eV": 0.007, "weight_percent": 33}, {"shift_eV": 0.062, "weight_percent": 48}, {"shift_eV": 0.131, "weight_percent": 14}]}, "valence_edge": {"note": "It isn't well defined, since the dopant spreads its weight over levels that lie well apart.", "split_between": [{"shift_eV": -0.632, "weight_percent": 17}, {"shift_eV": 0.284, "weight_percent": 81}]}, "gap_between_the_cell's_filled_and_empty_bands_at_the_k_points_run_eV": 0.345, "next_valleys": [{"band": "conduction", "at": "K", "from_the_edge_when_undoped_eV": 0.001, "change_eV": 0.008}], "impurity_bands_in_the_gap": [{"mean_eV": 0.08, "range_eV": [0.01, 0.28], "filled_percent": 0, "on_the_dopant_percent": 12, "on_its_neighbours_percent": 12, "can_hold_electrons": 2}], "energies_looked_at_eV": [-1.3, 2.7]}, "r²SCAN, a meta-GGA": {"k_mesh": "5×5×5, through Γ", "spin": "It was run without spin.", "outcome": "The dopant mixes so strongly with the host's valence band that its holes are neither clearly free nor clearly bound, so they are given no number, Fermi level or mass.", "undoped_gap_eV": 1.03, "gap_change_eV": -0.087, "conduction_edge": {"shift_eV": 0.053, "weight_kept_percent": 95, "on_the_dopant_percent": 0.4}, "valence_edge": {"shift_eV": 0.14, "weight_kept_percent": 89, "on_the_dopant_percent": 4.0, "split_between": [{"shift_eV": -0.691, "weight_percent": 9}, {"shift_eV": 0.14, "weight_percent": 89}]}, "gap_between_the_cell's_filled_and_empty_bands_at_the_k_points_run_eV": 0.153, "next_valleys": [{"band": "conduction", "at": "K", "from_the_edge_when_undoped_eV": 0.064, "change_eV": 0.008}]}, "LAK, a meta-GGA made for gaps and bonding": {"k_mesh": "5×5×5, through Γ", "spin": "It was run without spin.", "outcome": "The dopant mixes so strongly with the host's valence band that its holes are neither clearly free nor clearly bound, so they are given no number, Fermi level or mass.", "undoped_gap_eV": 1.08, "gap_change_eV": -0.096, "conduction_edge": {"shift_eV": 0.054, "weight_kept_percent": 95, "on_the_dopant_percent": 0.4}, "valence_edge": {"shift_eV": 0.15, "weight_kept_percent": 88, "on_the_dopant_percent": 4.0, "split_between": [{"shift_eV": -0.671, "weight_percent": 10}, {"shift_eV": 0.15, "weight_percent": 88}]}, "gap_between_the_cell's_filled_and_empty_bands_at_the_k_points_run_eV": 0.183, "next_valleys": [{"band": "conduction", "at": "K", "from_the_edge_when_undoped_eV": 0.039, "change_eV": 0.01}]}, "no_result": {"TASK": "The electrons didn't stay self-consistent in TASK once further k-points were added."}, "agreement": "At the undoped lattice the gap narrows in r²SCAN and LAK."}, "run_times": ["PBEsol relaxation of a doped cell in VASP, 6 runs (72 atoms): 352 to 1,129 s each on 16 vCPUs (AMD EPYC, Intel Xeon).", "r²SCAN+rVV10 relaxation of a doped cell in VASP, 2 runs (72 atoms): 1,601 to 2,265 s each on 32 vCPUs (AMD EPYC, Intel Xeon).", "r²SCAN bands of the doped cell in VASP (72 atoms): 949 s on 32 vCPUs (AMD EPYC).", "r²SCAN+rVV10 stress of the doped cell in VASP (72 atoms): 1,985 s on 32 vCPUs (AMD EPYC).", "r²SCAN+rVV10 stress of the undoped cell in VASP (72 atoms): 1,546 s on 32 vCPUs (AMD EPYC).", "r²SCAN bands of the undoped cell in VASP (72 atoms): 1,022 s on 32 vCPUs (Intel Xeon).", "r²SCAN bands of the undoped cell with carriers in a uniform background in VASP (72 atoms): 917 s on 32 vCPUs (AMD EPYC).", "the doped cell's bands in VASP, with no result, 2 runs: 2,669 to 2,897 s each on 32 vCPUs (AMD EPYC, Intel Xeon).", "LAK bands of the doped cell in VASP (72 atoms): 1,290 s on 32 vCPUs (AMD EPYC).", "LAK bands of the undoped cell in VASP (72 atoms): 983 s on 32 vCPUs (AMD EPYC).", "LAK bands of the undoped cell with carriers in a uniform background in VASP (72 atoms): 969 s on 32 vCPUs (AMD EPYC).", "HSE06 bands of the doped cell in VASP (72 atoms): 7,840 s on 32 vCPUs (AMD EPYC).", "HSE06 bands of the undoped cell in VASP (72 atoms): 8,157 s on 32 vCPUs (Intel Xeon).", "HSE06 bands of the undoped cell with carriers in a uniform background in VASP (72 atoms): 7,389 s on 32 vCPUs (Intel Xeon)."]}